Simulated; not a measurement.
{"formula": "Tl2CeO2F2", "space_group": "I4/mmm", "property": "effective masses", "method": {"name": "r²SCAN without spin–orbit coupling or phonons, as the bare bands' conductivity masses, averaged over each edge's carriers at 300 K", "program": "The DFT code and BoltzTraP2 26.3.1"}, "notes": ["A carrier's mass is the harmonic mean over directions.", "The distance to the next band is the least at one k-point, among the states within 0.1 eV of the edge.", "A density-of-states mass gives the effective density of states at 300 K, and can lie under the conductivity mass where a band isn't parabolic.", "Spin–orbit coupling on its heavy atoms can change the masses markedly.", "Values are capped at 50 mₑ. A heavier mass is only rough, and the interpolation's noise can make it far too light.", "Coordinates of k are in the reciprocal axes of the conventional cell.", "The remaining notes are on the crystal's structure and ground state.", "The gap in r²SCAN is typically 20 to 30% too narrow, by our tests.", "With spin–orbit coupling a gap in r²SCAN is usually too narrow, so it needn't be nearer the real one than the gap without."], "caution": "Some of these results are doubtful; see the notes after them.", "structure": {"cell": {"a": 4.39, "c": 14.311}, "sites": [["Tl", "4e", 0, 0, 0.3552], ["Ce", "2a", 0, 0, 0], ["O", "4c", 0, 0.5, 0], ["F", "4e", 0, 0, 0.1603]], "relaxed_in": "r²SCAN", "starting_structure": "a calculated one from the Alexandria database"}, "values": {"electron_mass_mₑ": "over 50", "electron_masses_by_direction_mₑ": {"in the ab plane": "over 50", "along c": "over 50"}, "electron_density_of_states_mass_mₑ": 41, "effective_density_of_conduction_states_at_300_K_per_cm3": 6.5e+21, "conduction_bottom_at": "near k = (0.27, 0.27, 1)", "distance_to_the_next_conduction_band_eV": 0.13, "hole_mass_mₑ": 0.99, "hole_masses_by_direction_mₑ": {"in the ab plane": 1.5, "along c": 0.58}, "hole_density_of_states_mass_mₑ": 1.4, "effective_density_of_valence_states_at_300_K_per_cm3": 4.1e+19, "valence_top_at": "Γ", "distance_to_the_next_valence_band_eV": 0.0}, "ground_state": {"method": "r²SCAN", "program": "dft", "energy_above_hull_meV_per_atom": 119, "magnetic_order": "none"}, "notes_on_the_results": {"notes": ["Electrons, whose edge lies at a point near k = (0.27, 0.27, 1): 56 mₑ in the ab plane and 150 along c, with a harmonic mean of 71. Their density-of-states mass, with all bands and valleys, is 40.8 mₑ. At the edge's own wavevector, the next band lies 0.23 eV higher. Among the states within 0.1 eV of the edge, that vertical distance falls to about 0.13 eV.", "HSE06 puts the conduction bottom at zone-boundary point k = (0.5, 0.5, 0), so the electrons' masses may differ from these.", "The conduction band may be cerium's 4f, which r²SCAN misplaces."], "on_the_method": {"known_error": "We have no test on bands as narrow as its electrons', whose masses depend strongly on the functional, and whose real carriers often hop as small polarons."}}, "run_times": {"this_property": ["r²SCAN single point with band energies, 3 runs (7 atoms, 64 k-points): from 8 s (bands at 48 k-points) to 20 s (bands at 201 k-points) on 4 vCPUs (Intel Xeon), summing to 45 s.", "r²SCAN single point with band energies, 3 runs (7 atoms, 64 k-points): from 5 s (bands at 261 k-points) to 13 s (bands at 320 k-points) on 16 vCPUs (Intel Xeon), summing to 29 s.", "BoltzTraP2, band interpolation and Boltzmann transport (7 atoms, 10 bands, 715 irreducible k-points): 43 s on 4 vCPUs (AMD EPYC).", "Together these used 14 vCPU-minutes."]}}